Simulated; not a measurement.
{"formula": "Sc2TiPt2In3", "space_group": "Amm2", "property": "optical response and colour of a metal", "method": {"name": "r²SCAN", "program": "dft", "known_error": "In our tests on 21 metals, its reflectance near 633 nm missed the measured one by 4 percentage points in the median, but by 19 to 28 in copper, TiN and AuAl₂, and in an earlier test by 38 in VN."}, "notes": ["The spectrum is that of independent particles, without local fields or spin–orbit coupling. The free electrons' damping isn't calculated, but taken as 0.1 eV. The transitions between bands are smeared by 0.1 eV, and their lifetimes, which would smooth peaks and dips, are left out.", "A reflectance is a flat surface's at normal incidence, and the colour is that of its mirror reflection in daylight. They and ε are means over polarisations. The film is free-standing and has that mean ε, and the sunlight is AM1.5G. The sphere is far smaller than the wavelength, and a value for a range is a mean over photon energy.", "The lowest plasmon is taken as the first energy at which ε₁ rises through zero with an ε₂ under 2, or under 5 if that zero is sharp. The strongest peak of energy loss can lie far higher. Over 8 eV ε₁ often grazes zero, so the plasmon can be many eV wide, and another zero could have counted. Its energy hasn't been tested against measurement."], "structure": {"cell": {"a": 3.268, "b": 12.851, "c": 7.427}, "sites": [["Sc", "4d", 0, 0.2105, 0], ["Ti", "2a", 0, 0, 0.3689], ["Pt", "4e", 0.5, 0.1612, 0.2931], ["In", "2b", 0.5, 0, 0.0268], ["In", "4e", 0.5, 0.1157, 0.6732]], "relaxed_in": "r²SCAN", "starting_structure": "a calculated one from the Open Quantum Materials Database"}, "values": {"unscreened_plasma_energy_of_free_electrons_eV": 3.77, "least_unscreened_plasma_energy_over_polarisations_eV": 2.38, "polarisation_of_plasmon_and_onset": "along a", "lowest_plasmon_eV": 12.74, "interband_onset_eV": null, "reflectance_percent": {"450 nm": 55, "550 nm": 58, "633 nm": 60, "650 nm": 61}, "permittivity_at_633_nm": {"ε1": -3.1, "ε2": 26}, "interband_ε2": {"0.5 eV": 42, "0.75 eV": 36, "1 eV": 39, "1.25 eV": 40, "1.5 eV": 32, "2 eV": 25, "3 eV": 13, "5 eV": 9.4}, "plasmonic_quality_−ε1/ε2_at_633_nm": 0.12, "colour_CIELAB": {"L*": 81, "a*": 1, "b*": 4, "C*": 4}, "sunlight_absorbed_by_an_opaque_piece_percent": 40, "daylight_through_a_10_nm_film_percent": 20, "width_of_hyperbolic_range_eV": 0.0, "absorption_of_a_small_sphere_in_water_um2_per_um3": {"400 to 700 nm": 15, "700 to 1350 nm": 3.9}, "mean_interband_ε2_from_800_to_2500_nm": 37}, "ground_state": {"method": "r²SCAN", "program": "dft", "energy_above_hull_meV_per_atom": 7, "magnetic_order": "none"}, "notes_on_the_results": {"notes": ["The free electrons' plasma energy is 3.77 eV (5.4 along a, 2.7 along b and 2.4 along c). The plasmon is given for light polarised along a, where the crystal conducts best. That polarisation's ε₁ first rises through zero at 3.16 eV, but with an ε₂ of 11 that is too damped to count as a plasmon. The lowest zero that is sharp, or has little loss, is the plasmon at 12.74 eV.", "Up to 8 eV, the mean ε₂ of the transitions between bands has a local peak of 42 at 1.2 eV. For light polarised along a, the ε₂ of the transitions between bands is already over 1 at 0.3 eV, the lowest energy that is looked at, so no onset is given. A clear window, in which it stays under 1 just above the plasmon, is looked for only where the plasmon lies under 5 eV.", "At 633 nm, depending on the polarisation, it reflects 58% along a, 61% along b and 61% along c, a contrast of 4 points by the unrounded values.", "The absorption of a small sphere of it in water has no strong, clear peak between 0.5 and 5 eV, but rises to 57 μm² per μm³ by 5 eV. The sphere's plasmon needs ε₁ near −3.5 and a small ε₂.", "From 0.3 eV, the lowest energy that is looked at, to 1.84 eV, ε₁ is negative for one polarisation and positive for another, and that is the widest of several such stretches. But to count as hyperbolic it has to be larger in size than ε₂ in both, and no such range is 0.05 eV wide. Within that stretch it comes nearest at 0.77 eV, where ε is −24 + 36i along a, 24 + 36i along b and 26 + 45i along c."]}, "run_times": {"this_property": ["r²SCAN single point with independent-particle optics (8 atoms, 396 k-points, 99-point k-mesh for the optics, 128 bands, k·p interpolation between the k-points): 80 s on 4 vCPUs (AMD EPYC)."]}}